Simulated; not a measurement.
{"formula": "MgSiO3", "space_group": "Pnma", "property": "point defect", "of": {"defect": "Li on Mg's site"}, "method": {"name": "HSE06 supercell at one k-point, with the atoms held where r²SCAN left them after a search in PBEsol, and corrected for its size", "program": "VASP 6.6.1, with our DFT code for the band gap and the permittivities, and pydefect 0.10.1 for the correction", "known_error": "Only two deep acceptors' levels were checked, which were 0.06 and 0.13 eV deeper than measured; it binds localised holes less deeply than our study in r²SCAN, by up to 2 eV in the widest gaps."}, "notes": ["Charges from +1 to −1 were calculated, in a supercell of 80 atoms whose images lie 9.5 Å apart. There, at one mean-value k-point, away from Γ, VASP relaxed ten defect structures with PBEsol, and then, with r²SCAN, the best at each charge that the defect held. A relaxation stops, often at its first step in the second functional, once it is predicted to gain under 4 meV more in the first or 8 meV in the second, and that gain is counted. One that runs out of steps may have up to 50 meV left. The size correction (after Kumagai and Oba) uses a static permittivity of 13 to 24 by axis.", "This Li has no valence electron left to give once the defect's charge is −1, so at +1 the further holes are on the host's atoms. Only the nearest neighbours are listed, so longer bonds may be left out.", "The remaining notes are on the crystal's structure and ground state.", "The measured crystal that matches it was made under high pressure, and may be only metastable at normal pressure.", "A real form can lie above another if it is made at high pressure or temperature. DFT can also misrank two forms, as r²SCAN puts rutile above anatase, and hcp Co above bcc.", "The gap in r²SCAN is typically 20 to 30% too narrow, by our tests."], "caution": "Some of these results are doubtful; see the notes after them.", "structure": {"cell": {"a": 4.933, "b": 6.899, "c": 4.774}, "sites": [["Mg", "4c", 0.0576, 0.25, 0.4849], ["Si", "4a", 0, 0, 0], ["O", "4c", 0.466, 0.25, 0.6034], ["O", "8d", 0.2015, 0.5534, 0.6965]], "relaxed_in": "r²SCAN", "starting_structure": "a measured one from the Crystallography Open Database"}, "values": {"host_band_gap_eV": 7.93, "stable_charges": [1, 0, -1], "further_charges_may_be_stable": true, "transition_levels": [{"charges": "+1/0", "above_valence_band_eV": 0.34, "below_conduction_band_eV": 7.59}, {"charges": "0/-1", "above_valence_band_eV": 0.68, "below_conduction_band_eV": 7.25}]}, "ground_state": {"method": "r²SCAN", "program": "our DFT code", "energy_above_hull_meV_per_atom": 201, "magnetic_order": "none"}, "notes_on_the_results": {"notes": ["VASP then ran HSE06 on three of the defect's structures and on the perfect cell, with the atoms held. Those are the states that were stable in r²SCAN or might become so, and the hybrid hasn't tested any other charge. The valence-band top is the perfect cell's highest level, moved by r²SCAN's step from its k-point to the true top, and the gap of 7.9 eV is HSE06's by our DFT code.", "As the Fermi level rises through the gap, the defect's charge goes from +1 to 0, then −1. (+1/0) lies 0.34 eV above the valence-band top and 7.59 eV below the conduction-band bottom. (0/−1) lies 0.68 eV above the valence-band top and 7.25 eV below the conduction-band bottom.", "Counting from the valence-band top, the study from r²SCAN's energies, in the same gap, has (0/−1) at 1.47 eV. That study's energy at a charge of 0 isn't plain r²SCAN's, whose self-interaction tends to spread a carrier. The trapped hole's energy is taken from its orbital, as calculated in the same structure without that carrier.", "At a charge of −1, it has 8 O at 1.97 to 2.49 Å, where Mg had 8 O at 2.02 to 2.43 Å. At a charge of 0, with one unpaired electron and 72% of the atoms' spin on one O, it has 5 O at 1.92 to 2.56 Å, where Mg had 8 O at 2.02 to 2.43 Å (of which 3 O are now 2.48 Å away), and lies 0.3 Å off the site. At a charge of +1, it has 8 O at 1.89 to 2.55 Å, where Mg had 8 O at 2.02 to 2.43 Å, and lies 0.3 Å off the site, and one O atom has moved 0.9 Å off its site, and two O have formed a bond of 1.55 Å.", "At a charge of +1, HSE06 leaves a force of 1.2 eV/Å, net of any in the perfect cell, on an atom, so that state might gain up to some tenths of an eV by relaxing. With self-interaction taken out, the study in r²SCAN traps a hole 1.47 eV from the valence-band top, at a charge of 0. Methods can differ by half an eV or more on such a carrier, even on one structure.", "No starting structure put a second hole into the first one's distortion, so a state with two may lie lower than any here, which would deepen its level or add one.", "In the study in r²SCAN, the last hole at a charge of +1 is bound hardly more deeply, if at all, than one that traps itself in the perfect crystal, which gains 0.83 eV with its self-interaction avoided. So it may belong or pass to the host, and that charge may not be stable. HSE06 often makes so wide a gap too narrow, by a few tenths of an eV or, in the widest, by over 2 eV, so levels may lie further from one edge or both than is given, and one just inside the true gap may be missed.", "The remaining notes are on the crystal's structure and ground state.", "The crystal lies 201 meV per atom above another structure of this formula, a measured one (COD 1548551) in space group P2_1/c."]}, "run_times": {"this_property": ["Our DFT code, r²SCAN single point (20 atoms, 72 k-points): 11 s on 4 vCPUs (Intel Xeon).", "Our DFT code, HSE06 single point with band energies (20 atoms, 32 k-points, bands at 1 k-point): 34 s on 16 vCPUs (Intel Xeon).", "Our DFT code, r²SCAN single point with band energies (20 atoms, 108 k-points, bands at 4 k-points): 12 s on 4 vCPUs (Intel Xeon).", "Our DFT code, r²SCAN DFPT Γ-point phonons, permittivity and Born charges with their ground state (20 atoms, 72 k-points, further k-points of its own for the field's response): 28 s on 16 vCPUs (AMD EPYC).", "pydefect, finite-size charge corrections, 21 runs: 2 to 3 s each on 4 vCPUs, summing to 44 s.", "Its runs, timed or not, include those on the perfect crystal, and the semilocal search for the defect's structures."]}}